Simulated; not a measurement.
{"formula": "NbBr4", "space_group": "C2/m", "property": "orbital make-up of the electronic states", "method": {"name": "r²SCAN+rVV10, with Löwdin's projections of the states", "program": "our DFT code", "known_error": "In our tests on 61 crystals, our DFT code and VASP agreed within 0.05 eV on a centre and 1 point on a share nine times in ten, but another choice of orbitals often changes a share by 10 to 60% of itself, and typically moves a centre by 0.1 eV, or by 0.3 for an early metal's d and 0.7 for a metal's p."}, "notes": ["Our DFT code projects the states on free atoms' orbitals, made orthogonal by Löwdin's method, and our own script averages over energy, so counts and shares are approximate.", "A shell's centre is the mean energy of the middle 80% of its filled states, over all its element's atoms, and its marks are the means around their 10% and 90% points. Its count includes its share of the bonds, so a formally empty shell has one too.", "Energies are from the valence-band top, and states are counted down to −17 eV. A shell may have gaps between its marks, so its centre is a mean and needn't be a level. Weight in a distant band can pull a mark far out, and the centre too.", "The shares of the highest filled and the lowest empty state are means over any states that are degenerate with them. Those within 0.3 eV can differ, since a flatter band nearby can outweigh that state.", "The rest of the states lies in shells that aren't named, such as most elements' outer s, or in no orbital, as between the atoms. Most metals' empty p shells aren't projected on, so their neighbours' counts and shares take in part of that weight.", "These states are calculated without spin–orbit coupling, which would split Br 4p."], "caution": "The crystal's structure or ground state is in some doubt; see the notes after the results.", "values": {"filled_shells": {"Nb 4d": {"electrons_per_atom": 3.8, "centre_eV": null, "lower_mark_eV": null, "upper_mark_eV": 0.0}, "Br 4p": {"electrons_per_atom": 5.2, "centre_eV": -2.58, "lower_mark_eV": -4.4, "upper_mark_eV": -1.0}}, "shares_within_0.3_eV_of_the_valence_band_top_percent": {"Nb 4d": 78, "Br 4p": 19, "the rest": 3}, "shares_within_0.3_eV_of_the_conduction_band_bottom_percent": {"Nb 4d": 66, "Br 4p": 31, "the rest": 3}, "shares_of_the_highest_filled_state_percent": {"Nb 4d": 74, "Br 4p": 23, "the rest": 3}, "shares_of_the_lowest_empty_state_percent": {"Nb 4d": 68, "Br 4p": 29, "the rest": 3}}, "structure": {"cell": {"a": 12.381, "b": 7.158, "c": 8.668, "beta": 131.66}, "sites": [["Nb", "4g", 0, 0.2161, 0], ["Br", "4i", 0.2196, 0, 0.1794], ["Br", "4i", 0.3091, 0, 0.8431], ["Br", "8j", 0.0329, 0.2449, 0.3129]], "relaxed_in": "r²SCAN+rVV10", "starting_structure": "a measured one from the Crystallography Open Database"}, "ground_state": {"method": "r²SCAN+rVV10", "program": "our DFT code", "energy_above_hull_meV_per_atom": 0, "magnetic_order": "none"}, "notes_on_the_results": {"notes": ["Part of Nb 4d lies far down, among the s bands, which pull its lower mark down to −8.5 eV, and can pull its centre too, which comes out at −2.91 eV, so neither is given as a value.", "The remaining notes are on the crystal's structure and ground state.", "At its size, the gap in r²SCAN+rVV10 is typically 20 to 40% too narrow, by our tests, and can be under half the real one."]}, "run_times": {"this_property": ["Our DFT code, r²SCAN+rVV10 single point with density of states (10 atoms, 5×5×5 k-mesh, 10×10×10 k-mesh for the density of states): 28 s on 16 vCPUs (AMD EPYC)."]}}